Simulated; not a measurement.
{"formula": "NiCoP2S6", "space_group": "C2", "property": "electric field gradients and quadrupole couplings", "method": {"name": "r²SCAN+rVV10", "program": "our DFT code", "known_error": "In our tests on 74 crystals, none a known magnet or with a U, 83 quadrupole couplings lay typically 10% from the measured ones, but small ones can be far off, and in four salts with nearly degenerate d orbitals Fe's Mössbauer splittings were mostly 1.6 to 3 times too large."}, "notes": ["The gradients are for atoms at rest. Vzz is the tensor's principal value of largest size. A coupling is the size of eQVzz/h, for the isotope's tabulated quadrupole moment Q (Stone, IAEA, INDC(NDS)-0833, 2021). A site's number counts its element's sites in the structure's order.", "The gradient at Ni is less sure than the known error says. In our repeats of gradients over 0.3 × 10²¹ V/m² that passed our other checks, our DFT code's and VASP's sizes differed by over a quarter at 17 of 48 sites of Ni and 12 of 44 of Ir, against 4% of all others.", "The gradients are those of the magnetic state, whose order, uneven filling of the orbitals or slight distortion can give a site a gradient or an asymmetry that the structure's symmetry forbids. Where it makes a site's atoms differ, the largest is given. An NQR line leaves out the hyperfine field of that order, which would split it.", "The remaining notes are on the crystal's structure and ground state.", "Without a U, the gap in r²SCAN+rVV10 of a compound with moments on an open d shell can be several times too narrow.", "r²SCAN+rVV10 can choose the wrong magnetic order, or give one to a crystal that really has none."], "values": {"sites": {"Ni": {"Vzz_1e21_V_per_m2": -0.44, "asymmetry": 0.64, "isotope": "61Ni", "quadrupole_coupling_size_MHz": 1.73, "highest_NQR_line_MHz": 0.92}, "Co": {"Vzz_1e21_V_per_m2": 11.2, "asymmetry": 0.04, "Vzz_axis": "at 52° to its shortest bond (to S)", "isotope": "59Co", "quadrupole_coupling_size_MHz": 114, "highest_NQR_line_MHz": 24.4}, "P": {"Vzz_1e21_V_per_m2": -1.31, "asymmetry": 0.13}, "S1": {"Vzz_1e21_V_per_m2": 17.6, "asymmetry": 0.08, "isotope": "33S", "quadrupole_coupling_size_MHz": 29.5, "highest_NQR_line_MHz": 14.8}, "S2": {"Vzz_1e21_V_per_m2": 17.7, "asymmetry": 0.1, "isotope": "33S", "quadrupole_coupling_size_MHz": 29.6, "highest_NQR_line_MHz": 14.8}, "S3": {"Vzz_1e21_V_per_m2": 17.6, "asymmetry": 0.08, "isotope": "33S", "quadrupole_coupling_size_MHz": 29.6, "highest_NQR_line_MHz": 14.8}}}, "structure": {"cell": {"a": 5.844, "b": 10.13, "c": 6.621, "beta": 107.02}, "sites": [["Ni", "2a", 0, 0, 0], ["Co", "2a", 0, 0.3334, 0], ["P", "4c", 0.0579, 0.6665, 0.1712], ["S", "4c", 0.2405, 0.164, 0.2414], ["S", "4c", 0.2544, 0.4977, 0.241], ["S", "4c", 0.253, 0.3378, 0.7584]], "relaxed_in": "r²SCAN+rVV10", "starting_structure": "a calculated one from the Alexandria database"}, "ground_state": {"method": "r²SCAN+rVV10", "program": "our DFT code", "energy_above_hull_meV_per_atom": 26, "magnetic_order": "antiferromagnetic"}, "notes_on_the_results": {"notes": ["By Löwdin's projections, Co's d orbitals hold 7.46 electrons, and dxy + dx²−y² − (dxz + dyz)/2 − dz² is +0.48, with z along the axis of Vzz. These counts move charge from anions to cations, so they compare only between sites with like neighbours, and to about 0.03 electron. A positive imbalance makes Vzz more positive, but uneven p orbitals, which aren't counted, often outweigh it."]}, "run_times": {"this_property": ["Our DFT code, r²SCAN+rVV10 single point with electric field gradients (20 atoms, 120 k-points, spin-polarised): 40 s on 16 vCPUs (AMD EPYC).", "Our DFT code, r²SCAN+rVV10 single point (20 atoms, 120 k-points, spin-polarised): 66 s on 16 vCPUs (AMD EPYC).", "Together these used 28 vCPU-minutes."]}}